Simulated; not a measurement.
{"formula": "Na2BaBr4", "space_group": "Cmcm", "property": "refractive index and optical absorption", "method": {"name": "r²SCAN+rVV10 by independent particles, moved to HSE06's gap, without excitons, local fields, phonons or spin–orbit coupling", "program": "dft", "known_error": "In our tests on 54 crystals with direct gaps over 1.2 eV, it missed the refractive index measured below the gap by 3% on average, while Abbe numbers were about a quarter too high, and absorption near the edge was often only half the measured."}, "notes": ["The onsets rest on HSE06's gap, which is too narrow in such halides, and leave out excitons, which lower a real edge and so take back part of that error. In our tests on five, that gap lay from 1.5 eV under the measured edge of absorption to 0.3 above it.", "Coordinates of k are in the reciprocal axes of the conventional cell.", "The remaining notes are on the crystal's structure and ground state.", "The gap of a halide in r²SCAN+rVV10 is typically 25 to 35% too narrow, by our tests."], "caution": "Some of these results are doubtful; see the notes after them.", "structure": {"cell": {"a": 4.375, "b": 13.616, "c": 14.152}, "sites": [["Na", "8f", 0, 0.3702, 0.0607], ["Ba", "4c", 0, 0.1136, 0.25], ["Br", "4a", 0, 0, 0], ["Br", "4c", 0, 0.4424, 0.25], ["Br", "8f", 0, 0.2735, 0.6174]], "relaxed_in": "r²SCAN+rVV10", "starting_structure": "a calculated one from the Alexandria database"}, "values": {"refractive_index_at_long_wavelengths": 1.76, "electronic_permittivity": 3.08, "refractive_index_at_589_nm": 1.79, "refractive_index_at_589_nm_by_polarisation": {"along a": 1.8, "along b": 1.78, "along c": 1.78}, "birefringence_at_long_wavelengths": 0.027, "birefringence_at_589_nm": 0.029, "abbe_number": 35, "onset_of_direct_absorption_at_1_per_μm_eV": 5.63, "onset_above_band_gap_eV": 0.38, "onset_of_direct_absorption_at_10_per_μm_eV": 6.1, "direct_absorption_at_589_nm_per_μm": 0, "efficiency_of_an_ideal_solar_cell_0.5_μm_thick_by_direct_absorption_percent": 0.0}, "ground_state": {"method": "r²SCAN+rVV10", "program": "dft", "energy_above_hull_meV_per_atom": 35, "magnetic_order": "none"}, "notes_on_the_results": {"notes": ["Every transition is moved up by 0.69 eV, which makes the least direct gap 5.46 eV, as in HSE06. The band gap in HSE06 is 5.25 eV, and without phonons nothing is absorbed between the two.", "The transition across r²SCAN+rVV10's least direct gap, at a point near k = (0, 0.84, 0), is weak: its Kane energy 2|p|²/m is 0.11 eV, as a mean over polarisations (0.00 along a, 0.00 along b and 0.33 along c). The first transition at that point whose mean Kane energy is 1 eV or more lies 0.85 eV higher.", "Some polarisation reaches 1 per μm at 5.55 eV, and at 5.69 eV all of them do, a spread of 0.14 eV. By axis, it is first reached at 5.69 eV along a, 5.68 eV along b and 5.55 eV along c.", "Up to 12 eV, the mean ε₂, smoothed by 0.1 eV, has peaks of 5.2 at 7.8 eV and 4.3 at 10.8 eV.", "Spin–orbit coupling, which is left out, narrows the least direct gap by 0.11 eV, and may move the onsets by as much."]}, "run_times": {"this_property": ["HSE06 single point with band energies (14 atoms, 12 k-points, bands at 4 k-points): 13 s on 16 vCPUs (Intel Xeon).", "r²SCAN+rVV10 single point with independent-particle optics (14 atoms, 48 k-points, 24-point k-mesh for the optics, 140 bands, k·p interpolation between the k-points): 2.4 min on 4 vCPUs (Intel Xeon).", "r²SCAN+rVV10 single point with independent-particle optics (14 atoms, 48 k-points, 1 k-point for the optics, 51 empty bands): 42 s on 4 vCPUs (Intel Xeon).", "Together these used 16 vCPU-minutes."]}}